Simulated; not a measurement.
{"formula": "ScWN3", "space_group": "P2_1/m", "property": "point defect", "of": {"defect": "Sc on W's site"}, "method": {"name": "r²SCAN supercell at one k-point, searched from several starting structures in PBEsol, relaxed in VASP, given its energies by single points in our DFT code, corrected for its size, and set against HSE06's band edges", "program": "VASP 6.6.1 for the supercells' structures, with our DFT code for their energies, our DFT code for the band edges and the permittivity, and pydefect 0.10.1 for the correction", "known_error": "This sort of defect wasn't checked systematically, but donors' levels deeper than 0.1 eV were 0.4 eV from measured ones on average, and anion vacancies' 0.6 eV; formation energies were 0.5 eV off for Schottky and Frenkel pairs, nearly all in halides, and a like calculation of neutral oxygen vacancies was 0.8 eV off. All those tests but the oxygen vacancies' had VASP's energies for the supercells, and not our DFT code's. The cells weren't relaxed again in our DFT code, which would usually change the energies only slightly. A capture's relaxation and emission peak are more sensitive to that."}, "notes": ["Charges from +3 to −3 were calculated, in a supercell of 80 atoms whose images lie 10.6 Å apart. There, at one mean-value k-point, away from Γ, VASP relaxed 26 defect structures with PBEsol, and then, with r²SCAN, the best at each charge that the defect held. A relaxation stops, often at its first step in the second functional, once it is predicted to gain under 4 meV more in the first or 8 meV in the second, and that gain is counted. One that runs out of steps may have up to 50 meV left. The size correction (after Kumagai and Oba) uses a static permittivity of 14 to 24 by axis.", "Each charge's spin was chosen at a k-point that splits degenerate levels, and in PBEsol unless another came close there, so a higher one may be the true one. This Sc has no valence electron left to give once the defect's charge is −3, so at +3 the further holes are on the host's atoms. Only the nearest neighbours are listed, so longer bonds may be left out. HSE06 often makes so wide a gap too narrow, by a few tenths of an eV or, in the widest, by over 2 eV, so levels may lie further from one edge or both than is given, and one just inside the true gap may be missed. The edges' error also passes into the formation energies of charged states, and of those with a shallow or localised carrier.", "The remaining notes are on the crystal's structure and ground state.", "The gap in r²SCAN is typically 20 to 30% too narrow, by our tests."], "caution": "Some of these results are doubtful; see the notes after them.", "structure": {"cell": {"a": 5.319, "b": 3.466, "c": 7.907, "beta": 107.91}, "sites": [["Sc", "2e", 0.0291, 0.25, 0.3276], ["W", "2e", 0.4823, 0.25, 0.8165], ["N", "2e", 0.2062, 0.25, 0.606], ["N", "2e", 0.6291, 0.25, 0.1129], ["N", "2e", 0.783, 0.25, 0.759]], "relaxed_in": "r²SCAN", "starting_structure": "a calculated one from the Open Quantum Materials Database"}, "values": {"host_band_gap_eV": 2.58, "stable_charges": null, "transition_levels": [{"charges": "+3/+2", "above_valence_band_eV": null, "below_conduction_band_eV": null}, {"charges": "+2/+1", "above_valence_band_eV": null, "below_conduction_band_eV": null}, {"charges": "+1/-3", "above_valence_band_eV": null, "below_conduction_band_eV": null}], "formation_energy_with_fermi_level_at_valence_band_top_eV": {"+3": null, "+2": null, "+1": null, "0": null, "-1": null, "-2": 7.31, "-3": 8.54}, "formation_energy_with_fermi_level_in_mid_gap_eV": null, "growth_for_these_energies": {"chemical_potentials_from_elements_at_0_K_eV": {"Sc": -4.36, "W": -1.4}, "in_equilibrium_with": ["solid ScN from the Materials Project", "solid W₂N₃ from the Materials Project"]}, "unpaired_electrons": {"+3": null, "+2": null, "+1": null, "-3": 0}, "capture_of_a_carrier": {"charge_before": -2, "captures": "electron", "zero_phonon_line_eV": 1.35, "relaxation_energy_eV": null, "mean_phonon_energy_meV": null, "huang_rhys_factor": null, "classical_barrier_to_nonradiative_capture_eV": null, "emission_peak_if_radiative_eV": null, "emission_width_at_300_K_eV": null}}, "ground_state": {"method": "r²SCAN", "program": "our DFT code", "energy_above_hull_meV_per_atom": 4, "magnetic_order": "none"}, "notes_on_the_results": {"notes": ["Aligned by the mean electrostatic potential, HSE06's valence-band top lies 0.43 eV below r²SCAN's, and its conduction-band bottom 0.34 eV above r²SCAN's, whose gap is 1.81 eV with the supercell's settings. These values leave out spin–orbit coupling, which hardly changes the ground state's gap. Unless it is said below, a deep level stays put while those edges move, so its depth changes by that edge's shift.", "The formation energies and levels are from single points in our DFT code with r²SCAN, at the same k-point, on the structures that VASP relaxed: the perfect cell's and the defect's at charges of +3, +2, +1, 0, −1, −2 and −3. The elements' energies are our DFT code's too, as the chemical potentials are. The structures, the spins, the orbitals that decide which states count and the relaxation that follows a capture are VASP's. So are r²SCAN's own gap and band edges above.", "At a charge of −3, it has 5 N at 1.96 to 2.22 Å, where W had 5 N at 1.79 to 2.23 Å. At a charge of +1, with two unpaired electrons and 69% of the atoms' spin on two N, it has 5 N at 2.03 to 2.27 Å, where W had 5 N at 1.79 to 2.23 Å, and lies 0.3 Å off the site, and 2 N atoms have moved 1.0 to 1.3 Å off their sites, and two N have formed a bond of 1.27 Å. At a charge of +2, with one unpaired electron and 83% of the atoms' spin on two N and one Sc, it has 5 N at 2.01 to 2.34 Å, where W had 4 N at 1.79 to 1.97 Å, and lies 0.3 Å off the site, and 2 N atoms have moved 1.2 Å off their sites, and two N have formed a bond of 1.18 Å. At a charge of +3, it has 4 N at 1.98 to 2.36 Å, where W had 4 N at 1.79 to 1.97 Å (of which 1 N is now 2.54 Å away), and lies 0.4 Å off the site, and 2 N atoms have moved 1.3 to 1.4 Å off their sites, and two N have formed a bond of 1.14 Å.", "At a charge of −1 it or the atoms near it can rearrange, but the best such structure that was found didn't come out stable: it has 5 N at 2.05 to 2.29 Å, where W had 5 N at 1.79 to 2.23 Å, and lies 0.3 Å off the site, and 2 N atoms have moved 0.6 to 0.7 Å off their sites, and two N have formed a bond of 1.52 Å.", "By these energies the crystal can't form from N₂ at 1000 K and 1 bar (−1.03 eV for N), so, of the growths that its competing phases allow, the one that needs the least of that gas is taken, whether or not it is the best. These energies put the crystal 3 meV per atom above its competing phases of other formulas, which is within the functional's error, so it is taken as level with them, which narrows the chemical potentials' range or fixes them.", "At a charge of −2 the defect can capture an electron from the conduction-band bottom, which frees 1.35 eV. The energy that the atoms then give to phonons is too sensitive to the small forces that were left on the initial structure, so it isn't given, and nor is what follows from it. Any error in HSE06's gap passes into these energies. This capture is at the level (−2/−3), 1.23 eV above the valence-band top and 1.35 eV below the conduction-band bottom. That isn't among the levels above, since the state at a charge of −2 didn't come out stable. In that state, with one unpaired electron and 68% of the atoms' spin on two N, it has 5 N at 2.03 to 2.24 Å, where W had 5 N at 1.79 to 2.23 Å.", "Where Sc has a partly filled d or f shell, its levels are less sure, since r²SCAN misplaces such a shell. The spin isn't settled, since with no unpaired electrons the charge of +1 lies only about 0.14 eV higher than with two.", "With the Fermi level near enough to the valence-band top its energy is below zero, so it would form until it had pushed the Fermi level back.", "With two or more holes, this defect may have a lower structure than the search found, since the atoms around it can then bond or move in more ways than were tried. So the values that this is likeliest to change aren't given, and the others are for the structures that were found."]}, "run_times": {"this_property": ["Our DFT code, r²SCAN single point (10 atoms, 72 k-points): 7 s on 4 vCPUs (AMD EPYC).", "Our DFT code, HSE06 single point with band energies (10 atoms, 72 k-points, bands at 4 k-points): 72 s on 16 vCPUs (AMD EPYC).", "Our DFT code, r²SCAN single point with band energies (10 atoms, 150 k-points, bands at 4 k-points): 8 s on 4 vCPUs (AMD EPYC).", "Our DFT code, r²SCAN DFPT Γ-point phonons, permittivity and Born charges with their ground state (10 atoms, 120 k-points, further k-points of its own for the field's response): 31 s on 16 vCPUs (AMD EPYC).", "pydefect, finite-size charge corrections, 32 runs: 2 to 4 s each on 4 vCPUs, summing to 81 s.", "Our DFT code, r²SCAN single point, 8 runs (80 atoms, 1 k-point): from 32 s to 95 s (spin-polarised, charged cell) on 4 vCPUs (Intel Xeon), summing to 7.3 min.", "Its runs, timed or not, include those on the perfect crystal, and any on an element, but not those behind its hull of competing phases."]}}